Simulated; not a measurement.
{"formula": "Ba5V3O12F", "space_group": "P6_3/m", "property": "band gap", "method": {"name": "HSE06, without phonons or spin–orbit coupling, but for the values that name the coupling", "program": "dft"}, "values": {"band_gap_eV": 5.69, "gap_type": "indirect, but nearly direct", "valence_top_at": "M", "conduction_bottom_at": "H", "least_direct_gap_eV": 5.71, "least_direct_gap_at": "H", "band_gap_with_spin_orbit_eV": 5.69}, "structure": {"cell": {"a": 10.448, "c": 7.871}, "sites": [["Ba", "4f", "1/3", "2/3", 0.0006], ["Ba", "6h", 0.0151, 0.2552, 0.25], ["V", "6h", 0.4015, 0.3677, 0.25], ["O", "6h", 0.1549, 0.6739, 0.25], ["O", "6h", 0.5339, 0.1249, 0.25], ["O", "12i", 0.0918, 0.3466, 0.5765], ["F", "2a", 0, 0, 0.25]], "relaxed_in": "r²SCAN", "starting_structure": "a calculated one from the Materials Cloud three-dimensional crystals database, as copied in the data set Massive Atomic Diversity"}, "ground_state": {"method": "r²SCAN", "program": "dft", "energy_above_hull_meV_per_atom": 0, "band_gap_eV": 4.45, "magnetic_order": "none"}, "notes_on_the_results": {"notes": ["Spin–orbit coupling doesn't change the gap in r²SCAN on this structure, and so is taken not to change HSE06's."], "on_the_method": {"known_error": "In our tests on 35 oxides of early transition metals to which it gave over 4 eV, HSE06's gap was always wider than the measured one, mostly an edge of absorption, by 1.0 eV on average."}}, "run_times": {"this_property": ["HSE06 single point with band energies (42 atoms, 12 k-points, bands at 5 k-points): 60 s on 16 vCPUs (AMD EPYC).", "r²SCAN+SOC single point with band energies (42 atoms, 3×3×3 k-mesh, with a search for the band edges over many further k-points): 48 s on 16 vCPUs (AMD EPYC).", "Together these used 29 vCPU-minutes.", "Of these, the runs added for a study of the band edges with spin–orbit coupling (methods run: r²SCAN+SOC) used 13 vCPU-minutes.", "A calculation may also rest on runs that weren't added for it."]}}